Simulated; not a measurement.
{"material": "amorphous SiO₂/largely crystalline HfO₂ with an oxide layer of W, at 3.6×10¹⁴ cations/cm²", "family": "thinner and thicker dipole layers between amorphous silica and largely crystalline hafnia", "design": {"dopant": "W", "codopant": null, "share": 50, "cations": 4}, "added_cations_1e14_per_cm2": {"W": 3.63}, "method": "Learned potentials made this structure. NEP89 quenched the two films, and PET-MAD relaxed them, and then, with every mass set to 25 u, melted the middle of the stack at 5000 K, held it at 3200 K for 4.5 ps, cooled it to 1400 K in 9 ps and then to 100 K, and relaxed it. r²SCAN at 500 eV (PAW, Γ point, dipole correction) then relaxed it for up to 12 steps, towards 0.12 eV/Å. Atoms tagged 0 stayed where the potentials put them, and those tagged 2 moved as one body. The undoped stacks' and crystalline oxides' values were calculated beforehand in the DFT code, with the same PAW files. A threshold shift is the vacuum step of a blank, which is the same stack with a layer of HfO₂, less this stack's. The blank's layer has as many cations as this one. What HSE06 adds to the blank is taken from a blank with eight. No cell was tested for whether bonds still join the silica to the hafnia.", "check_against_measurements": "At this dose the method failed its check. With La, Al and Y, mean shifts from the blank were 0.165 V off, where predicting no shift gives 0.166, though the three came out in the measured order. From the stack with no layer, which wasn't the check's zero, they were 0.05 V off. The measured values were interpolated or scaled from other doses, and the other elements and quantities are unchecked at this one. No measured shift was compared for W.", "limits": "There is no silicon channel, gate metal or fixed charge, and the layer was put at the interface by hand. The potentials have no explicit long-range electrostatics. PET-MAD's energies favour large dipoles more than r²SCAN's do, so it probably exaggerates differences between layers. The slab's free faces can set its gap. The melt's height is fixed by an assumed volume for each oxide, which the added thickness mostly repeats.", "note": "This is one small glass. Its step scatters from glass to glass by 0.6 to 1.2 V, depending on the layer, so only the mean of many is a prediction. A state's shares are as the DFT code divides it among the atoms, and another division would give other shares.", "zero_of_the_shifts": "The blank only adds HfO₂ to HfO₂, which should shift nothing, yet its vacuum step lies 0.21 ± 0.05 V from that of the stack with no layer, for an unknown cause. So the zero of these shifts is unsure by about that much, and those from the blank were mostly more negative than the measured ones. This layer's mean shift is negative from the blank and positive from the stack with no layer, so the calculation doesn't show which way it moves a threshold.", "threshold_shift_of_all_cells_V": {"mean": -0.189, "standard_error": 0.075, "cells": 126, "mean_from_the_stack_with_no_layer": 0.023}, "r2SCAN": {"vacuum_step_hafnia_less_silica_eV": -0.901, "slab_gap_eV": 2.974, "highest_filled_state_shares": {"Si": 0.0, "O": 0.96, "Hf": 0.04, "W": 0.01}, "lowest_empty_state_shares": {"Si": 0.01, "O": 0.38, "Hf": 0.01, "W": 0.6}, "threshold_shift_V": -0.811, "largest_force_left_eV_per_angstrom": 0.248, "dopants": {"W": {"effective_coordination_number": 4.43, "oxygen_bond_angstrom": 1.827, "share_of_its_oxygens_on_Si": 0.24, "share_of_its_oxygens_on_Hf": 0.47}}, "Si_O_Si_bridges": 45, "oxygens_on_one_Si": 6, "O_O_bonds": 0}, "structure_from_the_learned_potentials": {"cell_angstrom": [10.5, 10.5, 29.0], "elements": "Si O Si O O O O Si Si Si O Si Si O O O O O Si O O O Si Si O O Si O O Si Si O Si O O O O O Si O O Si O O O O O Si Si O O O O Si Si O O O O O O Si Si O O O O Si O Si O O O Hf Hf O Hf Hf O Hf Hf O O O O O O O O O Hf Hf Hf O O O O O O O Hf Hf Hf Hf O O O O Hf O O O Hf O O Hf O O O O O Hf O O O O O Hf O O O O Hf O Hf Hf Hf Hf O O O O O Hf O O W O O O O O O O O W W W O O", "tags": "1111100100001101100111010101011000010011100001010010110000011100101110112221112112112111112221111212111212121111121222121121221211121111121112211111111111111111", "positions_angstrom": [[6.268, 7.037, 9.518], [10.499, 0.142, 12.332], [1.769, 4.536, 10.722], [3.57, 1.544, 12.239], [7.324, 0.421, 10.002], [4.228, 0.771, 6.065], [3.615, 0.023, 8.42], [0.036, 6.984, 10.169], [8.544, 1.323, 6.181], [1.654, 8.799, 6.686], [7.317, 7.693, 6.163], [6.32, 3.353, 6.218], [7.873, 7.285, 11.708], [7.261, 3.218, 10.125], [10.498, 6.438, 8.607], [6.612, 6.509, 11.02], [8.999, 7.122, 10.58], [3.289, 8.769, 6.516], [4.272, 9.977, 7.035], [6.432, 8.627, 9.55], [10.073, 1.977, 14.4], [8.348, 6.687, 13.105], [1.027, 1.058, 5.897], [5.895, 3.071, 9.232], [3.034, 5.487, 8.082], [4.894, 2.045, 9.986], [7.544, 6.204, 6.805], [0.668, 8.427, 10.717], [8.376, 9.32, 8.046], [4.912, 1.295, 11.422], [7.457, 2.89, 11.688], [3.107, 3.1, 7.192], [0.102, 6.146, 7.027], [7.594, 2.522, 5.633], [7.888, 10.376, 5.766], [8.876, 2.222, 12.016], [9.104, 5.886, 6.498], [1.35, 9.315, 8.227], [2.953, 2.847, 12.999], [9.806, 0.019, 9.86], [0.708, 5.736, 10.97], [2.081, 4.222, 7.727], [1.308, 1.248, 7.502], [0.946, 4.78, 6.719], [2.177, 1.953, 5.119], [1.524, 9.086, 17.657], [8.712, 1.345, 7.826], [6.608, 9.655, 10.749], [7.343, 9.203, 6.766], [6.665, 4.953, 6.225], [9.031, 9.662, 18.276], [1.139, 9.95, 5.638], [5.215, 10.214, 11.34], [4.011, 5.547, 9.336], [8.544, 0.18, 8.95], [5.803, 9.532, 7.157], [6.145, 2.661, 7.696], [0.892, 7.412, 6.377], [7.179, 6.339, 8.384], [7.102, 4.185, 12.661], [1.524, 3.811, 9.252], [9.518, 1.19, 13.135], [2.012, 0.276, 8.614], [4.918, 3.121, 5.381], [3.231, 5.249, 10.702], [10.025, 1.533, 5.537], [1.728, 0.397, 10.217], [0.458, 10.056, 10.862], [5.227, 4.514, 9.206], [3.613, 2.255, 5.892], [4.68, 6.983, 9.266], [7.504, 8.884, 11.86], [2.055, 9.571, 22.032], [9.061, 7.9, 23.163], [0.322, 5.463, 21.554], [0.436, 6.094, 19.586], [9.071, 2.56, 20.925], [9.506, 2.73, 16.24], [9.07, 4.474, 22.06], [4.042, 5.013, 18.174], [5.428, 7.883, 19.422], [7.312, 6.655, 23.291], [3.119, 3.604, 17.227], [0.291, 1.348, 16.972], [5.559, 1.508, 22.737], [5.865, 10.11, 15.276], [3.65, 8.973, 19.529], [6.229, 7.683, 14.443], [4.84, 6.966, 17.69], [9.032, 4.14, 17.716], [3.802, 0.172, 22.57], [7.303, 0.172, 22.581], [5.558, 7.908, 23.156], [3.848, 1.139, 20.778], [3.802, 6.32, 19.76], [8.934, 8.542, 15.141], [1.14, 9.56, 14.881], [3.814, 9.094, 23.873], [9.03, 1.569, 19.052], [9.062, 1.504, 22.753], [0.184, 0.294, 18.792], [2.157, 2.164, 16.359], [3.926, 0.398, 18.678], [3.822, 5.466, 21.553], [7.065, 7.325, 16.712], [2.06, 1.508, 22.735], [5.888, 4.452, 17.932], [2.05, 7.001, 21.356], [7.534, 5.502, 17.635], [3.828, 3.693, 20.171], [7.268, 6.315, 19.539], [2.07, 1.387, 18.999], [2.061, 2.496, 20.869], [5.572, 4.48, 22.05], [0.367, 8.844, 19.824], [0.301, 0.17, 22.58], [5.552, 7.0, 21.35], [3.811, 6.653, 23.294], [5.366, 2.061, 14.848], [0.307, 9.09, 23.881], [3.397, 0.683, 16.812], [7.354, 0.271, 18.805], [7.301, 9.093, 23.881], [7.59, 2.922, 14.958], [2.071, 4.478, 22.051], [0.312, 6.649, 23.3], [7.279, 1.021, 20.764], [7.326, 5.464, 21.552], [0.332, 3.514, 20.487], [5.604, 9.548, 17.912], [1.852, 3.529, 11.996], [5.56, 9.573, 22.021], [5.339, 8.284, 16.19], [9.278, 6.831, 17.861], [0.275, 5.566, 17.387], [9.024, 7.943, 19.465], [5.584, 2.54, 20.874], [2.058, 7.903, 23.161], [4.299, 3.818, 13.24], [3.408, 8.068, 15.56], [0.313, 1.007, 20.761], [9.064, 6.997, 21.355], [9.055, 9.567, 22.035], [1.979, 7.616, 19.38], [7.73, 1.032, 16.694], [0.617, 3.875, 16.265], [1.668, 8.368, 15.971], [7.327, 3.56, 20.499], [6.221, 1.927, 12.228], [8.114, 0.467, 13.788], [5.603, 1.509, 18.956], [8.539, 5.593, 15.652], [5.806, 5.027, 15.172], [7.192, 8.932, 19.801], [2.17, 6.29, 17.781], [7.952, 7.17, 14.903], [6.927, 0.996, 15.09], [5.964, 3.724, 14.091], [0.634, 6.897, 15.783], [2.402, 2.448, 14.425]]}, "structure_after_r2SCAN": {"cell_angstrom": [10.5, 10.5, 29.0], "elements": "Si O Si O O O O Si Si Si O Si Si O O O O O Si O O O Si Si O O Si O O Si Si O Si O O O O O Si O O Si O O O O O Si Si O O O O Si Si O O O O O O Si Si O O O O Si O Si O O O Hf Hf O Hf Hf O Hf Hf O O O O O O O O O Hf Hf Hf O O O O O O O Hf Hf Hf Hf O O O O Hf O O O Hf O O Hf O O O O O Hf O O O O O Hf O O O O Hf O Hf Hf Hf Hf O O O O O Hf O O W O O O O O O O O W W W O O", "tags": "1111100100001101100111010101011000010011100001010010110000011100101110112221112112112111112221111212111212121111121222121121221211121111121112211111111111111111", "positions_angstrom": [[6.27, 7.017, 9.532], [10.437, 0.107, 12.317], [1.724, 4.52, 10.722], [3.516, 1.514, 12.086], [7.334, 0.399, 10.011], [4.228, 0.771, 6.065], [3.615, 0.023, 8.42], [0.047, 6.997, 10.154], [8.544, 1.323, 6.181], [1.654, 8.799, 6.686], [7.317, 7.693, 6.163], [6.32, 3.353, 6.218], [7.941, 7.268, 11.65], [7.267, 3.219, 10.152], [10.498, 6.438, 8.607], [6.667, 6.471, 11.013], [8.994, 7.215, 10.444], [3.289, 8.769, 6.516], [4.272, 9.977, 7.035], [6.418, 8.608, 9.542], [9.85, 1.636, 14.559], [8.636, 6.626, 12.931], [1.027, 1.058, 5.897], [5.912, 3.066, 9.237], [3.034, 5.487, 8.082], [4.927, 1.987, 9.921], [7.544, 6.204, 6.805], [0.706, 8.419, 10.716], [8.376, 9.32, 8.046], [4.895, 1.256, 11.359], [7.425, 2.897, 11.727], [3.107, 3.1, 7.192], [0.102, 6.146, 7.027], [7.594, 2.522, 5.633], [7.888, 10.376, 5.766], [8.831, 2.224, 12.108], [9.104, 5.886, 6.498], [1.35, 9.315, 8.227], [2.855, 2.72, 12.948], [9.818, -0.001, 9.835], [0.664, 5.724, 10.965], [2.081, 4.222, 7.727], [1.308, 1.248, 7.502], [0.946, 4.78, 6.719], [2.177, 1.953, 5.119], [1.634, 8.453, 17.377], [8.712, 1.345, 7.826], [6.619, 9.623, 10.747], [7.343, 9.203, 6.766], [6.665, 4.953, 6.225], [9.116, 9.128, 18.1], [1.139, 9.95, 5.638], [5.23, 10.183, 11.341], [3.997, 5.528, 9.354], [8.544, 0.18, 8.95], [5.803, 9.532, 7.157], [6.145, 2.661, 7.696], [0.892, 7.412, 6.377], [7.179, 6.339, 8.384], [6.981, 4.155, 12.717], [1.508, 3.806, 9.239], [9.394, 1.064, 13.156], [2.012, 0.276, 8.614], [4.918, 3.121, 5.381], [3.19, 5.223, 10.702], [10.025, 1.533, 5.537], [1.715, 0.399, 10.211], [0.454, 10.044, 10.859], [5.214, 4.495, 9.232], [3.613, 2.255, 5.892], [4.678, 6.958, 9.316], [7.511, 8.839, 11.846], [2.177, 8.924, 21.743], [9.183, 7.252, 22.873], [0.444, 4.816, 21.265], [0.672, 5.35, 19.271], [9.193, 1.922, 20.644], [9.548, 1.959, 16.58], [9.193, 3.826, 21.77], [4.221, 4.499, 17.773], [5.547, 7.284, 19.185], [7.434, 6.007, 23.001], [3.399, 3.01, 16.884], [0.51, 0.525, 16.715], [5.681, 0.86, 22.447], [5.794, 9.723, 15.022], [3.749, 8.344, 19.24], [6.496, 7.348, 14.233], [5.124, 6.392, 17.415], [8.99, 3.721, 17.466], [3.924, -0.475, 22.28], [7.425, -0.476, 22.292], [5.681, 7.261, 22.866], [3.969, 0.477, 20.507], [3.929, 5.663, 19.448], [9.24, 8.252, 15.149], [1.417, 8.811, 14.549], [3.936, 8.447, 23.583], [9.202, 1.129, 18.55], [9.184, 0.856, 22.463], [0.381, -0.422, 18.502], [2.256, 1.597, 16.172], [4.043, -0.201, 18.419], [3.944, 4.819, 21.263], [7.283, 7.051, 16.522], [2.183, 0.86, 22.445], [6.043, 3.875, 17.842], [2.172, 6.353, 21.066], [7.532, 5.079, 17.306], [3.934, 3.012, 19.987], [7.38, 5.78, 19.271], [2.19, 0.802, 18.757], [2.203, 1.883, 20.611], [5.694, 3.833, 21.76], [0.475, 8.153, 19.551], [0.423, -0.478, 22.29], [5.674, 6.352, 21.061], [3.933, 6.005, 23.004], [5.198, 1.746, 14.682], [0.429, 8.442, 23.592], [3.515, 0.093, 16.571], [7.408, -0.308, 18.514], [7.423, 8.445, 23.592], [7.363, 2.635, 14.863], [2.193, 3.83, 21.762], [0.434, 6.001, 23.01], [7.511, 0.396, 20.454], [7.449, 4.817, 21.263], [0.454, 2.852, 20.246], [5.712, 9.026, 17.666], [1.785, 3.496, 11.979], [5.682, 8.925, 21.731], [5.487, 7.818, 15.913], [9.393, 6.288, 17.688], [0.354, 4.991, 17.178], [9.052, 7.393, 19.248], [5.688, 1.935, 20.611], [2.18, 7.256, 22.872], [4.158, 3.685, 13.35], [3.596, 7.366, 15.349], [0.332, 0.322, 20.448], [9.186, 6.349, 21.065], [9.177, 8.92, 21.746], [2.11, 6.983, 19.094], [7.629, 0.605, 16.491], [0.744, 3.088, 16.609], [1.835, 7.651, 15.716], [7.448, 2.926, 20.245], [6.156, 1.936, 12.199], [7.944, 0.282, 13.581], [5.707, 0.939, 18.721], [8.671, 5.257, 15.396], [5.741, 4.757, 15.33], [7.241, 8.376, 19.565], [2.315, 5.8, 17.423], [8.242, 6.91, 14.771], [6.745, 0.695, 14.911], [5.878, 3.523, 14.118], [0.758, 6.211, 15.476], [2.213, 2.098, 14.256]]}, "run_times": ["melt and quench of 2 cells with the learned potential PET-MAD, 64 runs (160 atoms): 2,167 to 4,503 s each on 4 vCPUs (AMD EPYC, Intel Xeon).", "r²SCAN relaxation, 128 runs (160 atoms): 120 to 863 s each on 16 vCPUs (AMD EPYC, Intel Xeon).", "HSE06 single point, 4 runs (160 atoms): 440 to 1,287 s each on 16 vCPUs (AMD EPYC, Intel Xeon)."]}